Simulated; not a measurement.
{"formula": "Gd3Ga5O12", "space_group": "Ia-3d", "property": "sound speeds, the Debye temperature, and rough estimates of the thermal conductivity", "method": {"name": "Christoffel's equation for sound, starting from the crystal as relaxed in PBE", "program": "dft", "run_in": "PBE", "by_quantity": ["Debye temperature, longitudinal speed of sound, transverse speed of sound: PBE, from the elastic constants"], "in_general": "The elastic constants, from strained cells in the ground state's own method, give the speeds and the Debye temperature. Cahill's model gives the conductivity of a glass, and Slack's formula a rough one for the crystal, with no scattering calculated and the anharmonicity guessed from Poisson's ratio. In our test on 51 measured crystals, with r²SCAN's elastic constants, Slack's was typically off by a factor of 2.6, either way. The ground state's own program gives the stresses. Our own scripts fit the elastic constants to them, and apply the published formulas."}, "values": {"longitudinal_sound_speed_of_a_polycrystal_in_km/s": 6.06, "shear_sound_speed_of_a_polycrystal_in_km/s": 3.34, "Debye_mean_of_the_sound_speeds_in_km/s": 3.72, "highest_sound_speed_in_any_direction_in_km/s": 6.12, "lowest_sound_speed_in_any_direction_in_km/s": 3.22, "acoustic_impedance_of_a_polycrystal_in_MRayl": 41.7, "Debye_temperature_from_the_elastic_constants_in_K": 480, "least_lattice_thermal_conductivity_at_300_K_by_Cahill's_model_in_W/(m_K)": 1.13, "lattice_thermal_conductivity_at_300_K_by_Slack's_formula_in_W/(m_K)": 2.6}, "structure": {"cell": {"a": 12.509}, "sites": [["Gd", "24c", 0.125, 0, 0.25], ["Ga", "16a", 0, 0, 0], ["Ga", "24d", 0.375, 0, 0.25], ["O", "96h", 0.0278, 0.0542, 0.6498]], "relaxed_in": "PBE", "starting_structure": "a measured one from the Crystallography Open Database"}, "notes_on_the_results": {"notes": ["Sound, from the elastic constants by the DFT code's PBE: in a polycrystal 6.06 km/s lengthwise and 3.34 in shear, from a bulk modulus of 151 GPa, a shear modulus of 76.4 GPa and a density of 6.87 g/cm³. Its acoustic impedance is 41.7 MRayl.", "The three waves' speeds in km/s are 5.98, 3.41 and 3.41 along a. Over all directions they range from 3.22 to 6.12.", "Debye temperature: 480 K, from a mean speed of 3.72 km/s, which is over the single crystal's directions and weights the slowest waves most.", "Cahill's model gives 1.13 W/(m K) at 300 K for the conductivity that its lattice would have as a glass, which is roughly the least that it could have.", "Slack's formula gives 2.6 W/(m K) at 300 K, for 80 atoms in the primitive cell and a Grüneisen parameter of 1.67, which is only guessed from Poisson's ratio, 0.28. No scattering of phonons was calculated."]}, "run_times": {"this_calculation": ["PBE relaxation in a fixed cell for the elastic constants, 5 runs (80 atoms, 3×3×3 k-mesh, spin-polarised): from 3.5 min (3 steps) to 25 min (6 steps) on 16 vCPUs, summing to 79 min."]}}